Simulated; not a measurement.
{"formula": "Hg2SnS2Br2", "space_group": "P2_1/c", "property": "surface energy and band edges", "of": {"face": "(0 0 1)", "terminations": ["S, with Hg at 1.41 Å, Hg (out of HgBr2) at 1.56 Å and S at 2.68 Å beneath it as cut", "2 Br (out of HgBr2), with Sn at 0.43 Å, S at 0.99 Å and Sn at 2.08 Å beneath it as cut"]}, "method": {"name": "r²SCAN+rVV10 on a slab, with HSE06 for the band edges that are marked so", "program": "dft", "known_error": "In our tests on ten faces, ionisation energies were on average 0.4 eV off in HSE06 and 0.8 in r²SCAN, and up to 1.1 and 1.7 too low (MgO), and seven faces' affinities 0.3 and 0.4 eV off on average, and up to 0.9 and 1.2; the surface energy is untested."}, "notes": ["The cut isn't flat, but goes round some atoms.", "The slab's two sides differ, so its energy and stress are their means, and any pair of numbers is in the order of the terminations.", "The slab is bare and stoichiometric. A learned potential (PET-OMat) chose its cut and starting positions, from which r²SCAN+rVV10 relaxed it, with its middle held. A reconstruction may have been missed.", "The values leave out spin–orbit coupling.", "The remaining notes are on the crystal's structure and ground state.", "The gap in r²SCAN+rVV10 is typically 20 to 30% too narrow, by our tests."], "caution": "The crystal's structure or ground state is in some doubt; see the notes after the results.", "structure": {"cell": {"a": 9.296, "b": 8.065, "c": 12.506, "beta": 123.79}, "sites": [["Hg", "4e", 0.0845, 0.1806, 0.1249], ["Hg", "4e", 0.2643, 0.0567, 0.8898], ["Sn", "4e", 0.3555, 0.5859, 0.0791], ["S", "4e", 0.2027, 0.5844, 0.5254], ["S", "4e", 0.3543, 0.1889, 0.7678], ["Br", "4e", 0.0535, 0.1084, 0.3795], ["Br", "4e", 0.3956, 0.6744, 0.8786]], "relaxed_in": "r²SCAN+rVV10", "starting_structure": "a calculated one from the Materials Project", "slab": {"atoms": 84, "thickness_A": 31.2, "surface_cell": {"a": 8.06, "b": 9.3, "gamma": 90.0}}}, "values": {"mean_surface_energy_J_per_m2": 0.31, "ionisation_energy_eV": [6.0, 6.07], "electron_affinity_eV": [3.91, 3.98], "ionisation_energy_hse06_eV": [6.32, 6.37], "electron_affinity_hse06_eV": [3.63, 3.68], "mean_tensile_surface_stress_averaged_over_directions_N_per_m": 0.3, "outer_atoms_move_out_from_slab_middle_A": [{"S": -0.15}, {"Br": -0.11}]}, "ground_state": {"method": "r²SCAN+rVV10", "program": "dft", "energy_above_hull_meV_per_atom": 8, "magnetic_order": "none"}, "notes_on_the_results": {"notes": ["The cut breaks 6.7 Hg–Br (3.28 to 3.40 Å) and 4.0 Sn–S (2.91 to 3.24 Å) bonds per nm², besides 2.7 Hg–S (2.97 Å) contacts, for the two new faces together.", "The remaining notes are on the crystal's structure and ground state.", "Learned potentials relaxed some other structures of this formula and put them higher, and DFT didn't calculate them, so one may still be lower."]}, "run_times": {"this_property": ["The learned potential PET-OMat, first guess at the structure, which DFT may not use (28 atoms): 11 s on 4 vCPUs (AMD EPYC).", "The learned potential PET-OMat, screening and relaxations of candidate slabs, 3 runs (at most 128 atoms): from 2.5 min (1 face) to 7.6 min (13 faces) on 16 vCPUs, summing to 13 min.", "r²SCAN+rVV10 relaxation in a fixed cell, 2 runs (56 atoms, 4 k-points, cell with vacuum): 5 s (6 steps) and 6 s (8 steps) on one H100 GPU.", "r²SCAN+rVV10 single point, 2 runs (56 atoms, cell with vacuum): 25 s (6 k-points) and 51 s (9 k-points) on 16 vCPUs (AMD EPYC).", "r²SCAN+rVV10 single point, 3 runs (28 atoms): from 20 s (24 k-points) to 34 s (3×3×3 k-mesh) on 4 vCPUs, summing to 81 s.", "r²SCAN+rVV10 relaxation in a fixed cell, 6 runs (4 k-points, cell with vacuum): from 38 s (56 atoms, 6 steps) to 96 s (84 atoms, 8 steps) on 16 vCPUs, summing to 6.3 min.", "r²SCAN+rVV10 single point, 11 runs (cell with vacuum): from 13 s (56 atoms, 2 k-points) to 85 s (84 atoms, 9 k-points) on 16 vCPUs (AMD EPYC), summing to 7.2 min.", "r²SCAN+rVV10 single point with band energies, 5 runs: from 9 s (28 atoms, 18 k-points, bands at 1 k-point) to 2.8 min (84 atoms, 9 k-points, bands at 17 k-points, cell with vacuum) on 16 vCPUs, summing to 9.1 min.", "r²SCAN+rVV10 single point with band energies (28 atoms, 12 k-points, bands at 1 k-point): 24 s on 4 vCPUs (Intel Xeon).", "HSE06 single point with band energies (28 atoms, 18 k-points, bands at 4 k-points): 26 s on 32 vCPUs (AMD EPYC).", "HSE06 single point, 4 runs (56 atoms, cell with vacuum): from 61 s (2 k-points) to 2.5 min (4 k-points) on 16 vCPUs (AMD EPYC), summing to 6.0 min.", "Together these used 12 vCPU-hours and 11 s of an H100.", "These runs were for 4 cuts of its faces together."]}}